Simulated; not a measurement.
{"formula": "LaMo2O6", "space_group": "P2_1", "property": "altermagnetism and spin splitting", "method": {"name": "r²SCAN+U (U = 2.7 eV on Mo)", "program": "dft", "known_error": "Its classing of a given order agreed with a second analysis for all 137 antiferromagnets in our tests, so it is as sure as the calculated order and structure."}, "notes": ["These values belong to the calculated collinear order, which may well not be the real one, and another order would have others.", "The remaining notes are on the crystal's structure and ground state.", "The gap in r²SCAN+U may be too narrow, but a U on Mo or W can also open a gap in a crystal that is really a metal.", "r²SCAN+U can choose the wrong magnetic order, or give one to a crystal that really has none.", "With a U, an order of the d orbitals can distort a crystal far more than it really does."], "caution": "The crystal's structure or ground state is in some doubt; see the notes after the results.", "values": {"is_altermagnet": false, "largest_spin_moment_within_a_sphere_μB": 1.05}, "structure": {"cell": {"a": 5.104, "b": 9.435, "c": 5.221, "beta": 91.21}, "sites": [["La", "2a", 0.0082, 0, 0.2521], ["Mo", "2a", 0.4919, 0.3441, 0.2457], ["Mo", "2a", 0.4941, 0.6677, 0.254], ["O", "2a", 0.2774, 0.32, 0.9374], ["O", "2a", 0.283, 0.0019, 0.8629], ["O", "2a", 0.2833, 0.5149, 0.3884], ["O", "2a", 0.2835, 0.1922, 0.4489], ["O", "2a", 0.295, 0.8241, 0.419], ["O", "2a", 0.3056, 0.6807, 0.9415]], "relaxed_in": "r²SCAN+U (U = 2.7 eV on Mo)", "starting_structure": "a calculated one from the Alexandria database"}, "ground_state": {"method": "r²SCAN+U", "program": "dft", "energy_above_hull_meV_per_atom": 71, "magnetic_order": "antiferromagnetic"}, "notes_on_the_results": {"notes": ["In the calculated order, spins are parallel out to 3.05 Å, and opposed in half of the Mo1–Mo2 pairs at 3.10 Å. An element's sites are numbered as they come in the structure. The real crystal's pattern can be another.", "It isn't an altermagnet, since a translation takes one spin's atoms to the other's, which makes the two spins' bands the same at every k-point. None of the orders that were searched is one.", "The remaining notes are on the crystal's structure and ground state.", "The crystal's relaxation began in space group P-31m with 9 atoms in the primitive cell, and didn't keep that symmetry.", "Against the structure on which the magnetic orders were first compared, the lowest one's relaxation shifts atoms by up to 0.11 Å.", "A U works against bonds between atoms of Mo or W, and favours moments in their place: in our tests with r²SCAN, it removed the pairs of MoO₂'s measured structure, and took the real La₂Mo₂O₇ from 9 to 67 meV per atom above the hull. Here such atoms have moments and lie near enough to bond, so those moments, the structure and any gap may be false, and the crystal may seem more stable than it is."]}}